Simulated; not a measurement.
{"formula": "NdP3O9", "space_group": "C222_1", "property": "surface energy and band edges", "of": {"face": "(0 0 1)", "terminations": ["O, with 2 O (out of PO3) at 0.93 Å, NdP at 1.23 Å, PO2 (out of PO3) at 1.55 Å and O at 2.45 Å beneath it as cut", "O (out of PO3), with PO (out of PO3) at 0.59 Å, O at 2.10 Å, O at 2.71 Å, PO3 at 3.63 Å, NdP at 3.93 Å, PO3 at 4.24 Å and O at 5.16 Å beneath it as cut"]}, "method": {"name": "r²SCAN on a slab", "program": "our DFT code"}, "notes": ["The cut isn't flat, but goes round some atoms.", "The cut breaks 8.3 Nd–O (2.38 to 2.46 Å) and 2.1 P–O (1.61 Å) bonds per nm², for the two new faces together.", "The slab's two sides differ, so its energy and stress are their means, and any pair of numbers is in the order of the terminations.", "The slab is bare and stoichiometric. A learned potential (PET-OMat) chose its cut and starting positions, from which r²SCAN relaxed it, with its middle held.", "The remaining notes are on the crystal's structure and ground state.", "Nd is calculated as trivalent, with its 4f electrons held in the core, so their moment and levels are left out. Its PAW file is pslibrary's, regenerated with an added f projector that was set by agreement with VASP.", "The gap in r²SCAN is usually too narrow, but the 4f levels that are left out, above all Pr's and Tb's, can really lie inside a wide gap, and make the real one narrower still."], "caution": "Some of these results are doubtful; see the notes after them.", "structure": {"cell": {"a": 8.556, "b": 11.214, "c": 7.319}, "sites": [["Nd", "4a", 0.1235, 0, 0], ["P", "4a", 0.7485, 0, 0], ["P", "8c", 0.01, 0.3254, 0.4535], ["O", "4b", 0, 0.3763, 0.25], ["O", "8c", 0.0202, 0.1957, 0.0404], ["O", "8c", 0.1384, 0.3911, 0.9564], ["O", "8c", 0.1531, 0.02, 0.6677], ["O", "8c", 0.1546, 0.3732, 0.5374]], "relaxed_in": "r²SCAN", "starting_structure": "a measured one from the Crystallography Open Database", "slab": {"atoms": 52, "thickness_A": 14.6, "surface_cell": {"a": 7.05, "b": 7.05, "gamma": 105.3}}}, "values": {"mean_surface_energy_J_per_m2": null, "ionisation_energy_eV": null, "electron_affinity_eV": null}, "ground_state": {"method": "r²SCAN", "program": "our DFT code", "energy_above_hull_meV_per_atom": 0, "magnetic_order_without_4f_moments": "none"}, "notes_on_the_results": {"notes": ["More than 3.5 Å below the face, neighbouring atoms move 1.0 Å against each other as the slab relaxes, so it may no longer be a piece of this crystal. So its figures are unreliable, and none is given as a value.", "The remaining notes are on the crystal's structure and ground state.", "Learned potentials relaxed some other structures of this formula and put them higher, and DFT didn't calculate them, so one may still be lower."], "on_the_method": {"known_error": "None applies, since it gives no value."}}, "run_times": {"this_property": ["The learned potential PET-OMat, first guess at the structure, which DFT may not use (26 atoms): 15 s on 4 vCPUs (Intel Xeon).", "The learned potential PET-OMat, screening and relaxations of candidate slabs, 4 runs: from 4.6 min (at most 128 atoms, 1 face) to 13 min (at most 128 atoms, 12 faces) on 16 vCPUs (Intel Xeon), summing to 28 min.", "Our DFT code, r²SCAN relaxation in a fixed cell, 7 runs (cell with vacuum): from 25 s (52 atoms, 9 k-points, 6 steps) to 8.8 min (156 atoms, 6 k-points, 17 steps) on 16 vCPUs, summing to 17 min.", "Our DFT code, r²SCAN single point, 13 runs: from 10 s (52 atoms, 24 k-points) to 8.3 min (156 atoms, 32 k-points, cell with vacuum) on 16 vCPUs, summing to 17 min.", "Our DFT code, r²SCAN single point, 5 runs: from 16 s (26 atoms, 36 k-points) to 39 s (52 atoms, 4 k-points, cell with vacuum) on 4 vCPUs (AMD EPYC), summing to 2.2 min.", "Our DFT code, r²SCAN single point with band energies, 3 runs (cell with vacuum): from 41 s (78 atoms, 9 k-points, bands at 16 k-points) to 4.0 min (156 atoms, 6 k-points, bands at 17 k-points) on 16 vCPUs (AMD EPYC), summing to 5.5 min.", "Our DFT code, r²SCAN single point with band energies (26 atoms, 3×3×3 k-mesh, bands at 1 k-point): 21 s on 4 vCPUs (Intel Xeon).", "Our DFT code, HSE06 single point with band energies (26 atoms, 3×3×3 k-mesh, bands at 3 k-points): 1.7 min on 16 vCPUs (AMD EPYC).", "Our DFT code, HSE06 single point, 3 runs (cell with vacuum): from 9.2 min (52 atoms, 4 k-points) to 40 min (104 atoms, 2 k-points) on 16 vCPUs (AMD EPYC), summing to 59 min.", "Together these used 35 vCPU-hours.", "These runs were for 4 cuts of its faces together."]}}